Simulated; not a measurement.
{"formula": "LaNi2Sn2", "space_group": "P2_1/m", "property": "plasma frequency and Fermi velocity", "method": {"name": "r²SCAN", "program": "The DFT code and BoltzTraP2 26.3.1", "known_error": "In our tests on 28 metals, its plasma frequencies missed the measured ones by 13% in the median and were mostly too high, most of all in the magnets Fe and FeSn, at 1.7 and 2.6 times the measured."}, "notes": ["BoltzTraP2 interpolated the bands from 2090 irreducible k-points. The sums over the Fermi surface are at 300 K, without spin–orbit coupling. The plasma frequency is Drude's, unscreened. All electrons are taken to have one mean free path λ, which isn't calculated. Correlations that make electrons heavier are left out."], "values": {"plasma_frequency_eV": 4.13, "rms_fermi_velocity_1e5_m_per_s": 4.66, "resistivity_times_mean_free_path_1e-16_ohm_m2": 14.1, "lowest_plasma_frequency_eV": 3.44, "highest_plasma_frequency_eV": 4.43, "resistivity_times_mean_free_path_along_best_axis_1e-16_ohm_m2": 12.1, "resistivity_times_mean_free_path_along_worst_axis_1e-16_ohm_m2": 21.0}, "structure": {"cell": {"a": 4.508, "b": 4.454, "c": 10.12, "beta": 92.08}, "sites": [["La", "2e", 0.2331, 0.25, 0.2397], ["Ni", "2e", 0.2624, 0.25, 0.6276], ["Ni", "2e", 0.81, 0.25, 0.0015], ["Sn", "2e", 0.2896, 0.25, 0.8804], ["Sn", "2e", 0.7519, 0.25, 0.5002]], "relaxed_in": "r²SCAN", "starting_structure": "a calculated one from the Open Quantum Materials Database"}, "ground_state": {"method": "r²SCAN", "program": "dft", "energy_above_hull_meV_per_atom": 0, "magnetic_order": "none"}, "notes_on_the_results": {"notes": ["The plasma frequency is 4.43 eV along b, 4.42 at 5° from a and 3.44 at 5° from the normal to the ab plane, with a root mean square of 4.13. On their own k-mesh, these sums have 0.61 states per eV and atom at the Fermi level.", "The resistivity times λ is 12.1 × 10⁻¹⁶ Ω m² at 2° from a, 12.2 along b and 21.0 at 2° from the normal to the ab plane, with a harmonic mean of 14.1."]}, "run_times": {"this_property": ["r²SCAN single point with band energies, 8 runs (10 atoms, 216 k-points): from 12 s (bands at 105 k-points) to 80 s (bands at 320 k-points) on 16 vCPUs, summing to 5.4 min.", "BoltzTraP2, band interpolation and Boltzmann transport, 4 runs (10 atoms): from 4 s (7 bands, 105 irreducible k-points) to 23 s (8 bands, 2,090 irreducible k-points) on 4 vCPUs (AMD EPYC), summing to 38 s.", "Together these used 88 vCPU-minutes."]}}